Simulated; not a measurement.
{"formula": "Li2AgScBr6", "space_group": "R3", "property": "band gap", "method": {"name": "HSE06, without phonons or spin–orbit coupling, but for the values that name the coupling", "program": "dft", "known_error": "In our tests on 80 compounds of Cu or Ag, HSE06 missed the measured gap by 0.35 eV on average, and was usually too narrow."}, "notes": ["HSE06's band edges were sought on its k-mesh, at points where the ground state's bands lie at or near their edges, and where its own levels pointed to a narrower gap. So a place that symmetry doesn't fix is usually taken from those bands, and is only rough.", "Coordinates of k are in the reciprocal axes of the conventional cell."], "structure": {"cell": {"a": 6.776, "c": 18.745}, "sites": [["Li", "3a", 0, 0, 0], ["Li", "3a", 0, 0, 0.49], ["Ag", "3a", 0, 0, 0.19], ["Sc", "3a", 0, 0, 0.6776], ["Br", "9b", -0.0005, 0.3417, 0.4193], ["Br", "9b", 0.0136, 0.6443, 0.2564]], "relaxed_in": "r²SCAN+rVV10", "starting_structure": "a calculated one from the Alexandria database"}, "values": {"band_gap_eV": 3.84, "gap_type": "indirect", "valence_top_at": "near k = (0, 0, 0.84)", "conduction_bottom_at": "zone-boundary point k = (0, 0.5, 1)", "least_direct_gap_eV": 3.93, "least_direct_gap_at": "zone-boundary point k = (0, 0.5, 1)", "band_gap_with_spin_orbit_eV": 3.77}, "ground_state": {"method": "r²SCAN+rVV10", "program": "dft", "energy_above_hull_meV_per_atom": 19, "band_gap_eV": 2.81, "magnetic_order": "none"}, "notes_on_the_results": {"notes": ["The gap with spin–orbit coupling is HSE06's, less the 0.07 eV that the coupling takes from the gap in r²SCAN on this structure."]}, "run_times": {"this_property": ["HSE06 single point with band energies (10 atoms, 50 k-points, bands at 5 k-points): 19 s on 16 vCPUs (AMD EPYC).", "r²SCAN single point, 2 runs (10 atoms): 5 s (50 k-points) and 14 s (196 k-points) on 4 vCPUs (AMD EPYC).", "r²SCAN single point with band energies, 2 runs (10 atoms, 50 k-points): 9 s (bands at 42 k-points) and 15 s (bands at 14 k-points) on 4 vCPUs.", "r²SCAN+SOC single point with band energies (10 atoms, 50 k-points, with a search for the band edges over many further k-points): 28 s on 16 vCPUs (Intel Xeon).", "Together these used 15 vCPU-minutes.", "Of these, the runs added for a study of the band edges with spin–orbit coupling (methods run: r²SCAN, r²SCAN+SOC) used 10 vCPU-minutes.", "A calculation may also rest on runs that weren't added for it."]}}